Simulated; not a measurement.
{"formula": "RbHSO4", "space_group": "Pc", "property": "point defect", "of": {"defect": "interstitial Li"}, "method": {"name": "HSE06 supercell at one k-point, with the atoms held where r²SCAN left them after a search in PBEsol, and corrected for its size", "program": "VASP 6.6.1, with our DFT code for the band gap and the permittivities, and pydefect 0.10.1 for the correction"}, "notes": ["Charges from +1 to −1 were calculated, in a supercell of 112 atoms whose images lie 9.2 Å apart. There, at one mean-value k-point, away from Γ, VASP relaxed six defect structures with PBEsol, and then, with r²SCAN, the best at each charge that the defect held. A relaxation stops, often at its first step in the second functional, once it is predicted to gain under 4 meV more in the first or 8 meV in the second, and that gain is counted. One that runs out of steps may have up to 50 meV left. The size correction (after Kumagai and Oba) uses a static permittivity of 4.5 to 5.7 by axis.", "Only its likeliest places were calculated, so a lower one may have been missed. Only the nearest neighbours are listed, so longer bonds may be left out.", "The remaining notes are on the crystal's structure and ground state.", "The gap in r²SCAN is typically 20 to 30% too narrow, by our tests."], "caution": "Some of these results are doubtful; see the notes after them.", "values": {"host_band_gap_eV": 7.37, "stable_charges": [1, 0], "further_charges_may_be_stable": true, "transition_levels": [{"charges": "+1/0", "above_valence_band_eV": 6.13, "below_conduction_band_eV": 1.24}]}, "structure": {"cell": {"a": 14.347, "b": 4.585, "c": 14.774, "beta": 120.9}, "sites": [["Rb", "2a", 0, 0.0139, 0], ["Rb", "2a", 0.2508, 0.4184, 0.3296], ["Rb", "2a", 0.5001, 0.1557, 0.7511], ["Rb", "2a", 0.7466, 0.4088, 0.579], ["H", "2a", 0.0035, 0.4313, 0.3046], ["H", "2a", 0.246, 0.0214, 0.0222], ["H", "2a", 0.4974, 0.4032, 0.0653], ["H", "2a", 0.7553, 0.0144, 0.2772], ["S", "2a", 0.2527, 0.4548, 0.0855], ["S", "2a", 0.4991, 0.0201, 0.9874], ["S", "2a", 0.7475, 0.4455, 0.3338], ["S", "2a", 0.997, 0.0084, 0.743], ["O", "2a", 0.0398, 0.2364, 0.3313], ["O", "2a", 0.0908, 0.0946, 0.7362], ["O", "2a", 0.1567, 0.4726, 0.5906], ["O", "2a", 0.215, 0.2211, 0.9947], ["O", "2a", 0.2911, 0.2993, 0.5492], ["O", "2a", 0.3397, 0.3263, 0.1823], ["O", "2a", 0.4004, 0.0961, 0.8892], ["O", "2a", 0.4972, 0.1922, 0.0797], ["O", "2a", 0.5011, 0.2828, 0.5177], ["O", "2a", 0.5973, 0.1054, 0.9883], ["O", "2a", 0.6596, 0.3179, 0.3426], ["O", "2a", 0.7105, 0.3031, 0.7617], ["O", "2a", 0.7831, 0.2167, 0.2775], ["O", "2a", 0.8438, 0.4912, 0.9354], ["O", "2a", 0.9096, 0.1176, 0.146], ["O", "2a", 0.9586, 0.2433, 0.7838]], "relaxed_in": "r²SCAN", "starting_structure": "a calculated one from the Materials Project"}, "ground_state": {"method": "r²SCAN", "program": "our DFT code", "energy_above_hull_meV_per_atom": 0, "magnetic_order": "none"}, "notes_on_the_results": {"notes": ["VASP then ran HSE06 on two of the defect's structures and on the perfect cell, with the atoms held. Those are the states that were stable in r²SCAN or might become so, and the hybrid hasn't tested any other charge. The valence-band top is the perfect cell's highest level, moved by r²SCAN's step from its k-point to the true top, and the gap of 7.4 eV is HSE06's by our DFT code.", "As the Fermi level rises through the gap, the defect's charge goes from +1 to 0. (+1/0) lies 6.13 eV above the valence-band top and 1.24 eV below the conduction-band bottom. No negative state was found to be stable in the gap (but no starting structure put a second electron into the first one's distortion).", "Counting from the valence-band top, the study from r²SCAN's energies, in the same gap, has (+1/0) at 4.37 eV. That study's energy at a charge of 0 isn't plain r²SCAN's, whose self-interaction tends to spread a carrier. The trapped electron's energy is taken from its orbital, as calculated in the same structure without that carrier.", "At a charge of +1, it has 4 O at 1.99 to 2.09 Å, and 4 O atoms have moved 0.6 to 0.7 Å off their sites. At a charge of 0, with one unpaired electron and 87% of the atoms' spin on two O and one S, it has 4 O at 1.91 to 2.10 Å and 1 H at 2.28 Å, and one H atom has moved 1.2 Å off its site.", "At a charge of 0, HSE06 leaves a force of 1.0 eV/Å, net of any in the perfect cell, on an atom, so that state might gain up to some tenths of an eV by relaxing. With self-interaction taken out, the study in r²SCAN traps an electron 3.00 eV from the conduction-band bottom, at a charge of 0. Methods can differ by half an eV or more on such a carrier, even on one structure.", "HSE06 often makes so wide a gap too narrow, by a few tenths of an eV or, in the widest, by over 2 eV, so levels may lie further from one edge or both than is given, and one just inside the true gap may be missed."], "on_the_method": {"known_error": "This sort of defect wasn't checked systematically, but donors' levels deeper than 0.1 eV were 0.3 eV from measured ones on average, and anion vacancies' 0.5 eV."}}, "run_times": {"this_property": ["Our DFT code, r²SCAN single point (56 atoms, 15 k-points): 24 s on 16 vCPUs (Intel Xeon).", "Our DFT code, HSE06 single point (56 atoms, 12 k-points): 4.9 min on 32 vCPUs (Intel Xeon).", "Our DFT code, r²SCAN single point with band energies (56 atoms, 36 k-points, bands at 4 k-points): 26 s on 16 vCPUs (AMD EPYC).", "Our DFT code, r²SCAN DFPT Γ-point phonons, permittivity and Born charges with their ground state (56 atoms, 15 k-points, further k-points of its own for the field's response): 13 min on 16 vCPUs (Intel Xeon).", "pydefect, finite-size charge corrections, 13 runs: 2 to 6 s each on 4 vCPUs, summing to 38 s.", "Its runs, timed or not, include those on the perfect crystal, and the semilocal search for the defect's structures."]}}